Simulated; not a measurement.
{"material": "amorphous Sc₀.₆Mg₀.₄O₁.₃ on 4H-SiC", "family": "amorphous insulators on GaN and silicon carbide", "design": {"channel": "4H-SiC", "host": "Sc", "guest": "Mg", "share": 0.4, "nitrogen": 0}, "what": "one periodic stack of amorphous Sc₀.₆Mg₀.₄O₁.₃ and 4H-SiC(0001), with two interfaces", "formula": "Mg19Sc28C120H24O73Si120", "method": "Quenched from the melt with the learned potential PET-MAD, and partly relaxed in r²SCAN with the channel's inner planes held. The barriers use this stack's line-up, HSE06 edges for the channel, and dielectric-dependent PBE0 edges for the vibrating glass. The channel is two mirrored halves, whose backs are capped with hydrogen and face each other across a gap.", "check_against_measurements": {"summary": "Barriers for holes were compared with 18 photoemission values from three groups, mostly of simple oxides on GaN. A change of insulator within one group's values was 0.63 eV off, against 1.03 eV for predicting no change, but among the metal oxides alone it was hardly better than predicting no change. Barriers for electrons failed the same check (1.6 eV off, no better than no change), and oxynitrides, the interface's own dipole and the other properties are unchecked.", "properties": {"barrier for holes": {"bar": "missed, with an error in a change of 0.63 eV, where 0.5 was allowed and predicting no change gives 1.03", "least_change_taken_as_resolved": "0.65 eV"}}, "failed": {"barrier for electrons": "an error in a change of 1.63 eV, against a bar of 0.50 and 1.60 for predicting no change"}}, "known_limit": "Against 12 measured cases on GaN and SiC, ten of this method's conduction edges were within about 0.8 eV, as often high as low. MgO's was about 3 eV too low, and that of an oxide of Al and Ti 1.5 eV too high. So a change in the barrier for electrons between insulators was no better than predicting none.", "caveats": ["By our own rule, a cell is partly crystallised if its cations' strongest Bragg peak is over half a perfect crystal's. Glassy ones have 0.15 to 0.4 of it, and some lie between.", "The hybrid's gaps of these glasses can miss those of real films by about 2 eV either way. Silica's is 9.9 eV against a measured 8.9 (Afanas'ev and Stesmans, 2000), and MgO's barriers on GaN are 2.3 eV for holes and 0.1 for electrons, against a measured 1.2 and 2.8 (Supardan and colleagues, 2019)."], "quench_ps": 13.8, "partly_crystallised": false, "strongest_bragg_peak_of_the_cations": 0.415, "barriers_ev": {"electrons": 0.783, "holes": 2.134}, "r2scan_gap_at_one_k_point_ev": 2.13, "largest_force_left_ev_angstrom": 0.236, "structure_from_learned_potential": {"lattice_angstrom": [[9.228, 5.328, 0.0], [-9.228, 5.328, 0.0], [0.0, 0.0, 46.075]], "sites_fractional": [["Si", 0.0024, 0.506, 0.5956], ["Si", 0.1668, 0.8384, 0.595], ["Si", 0.0004, 0.0055, 0.5943], ["Si", 0.1688, 0.3403, 0.5949], ["Si", 0.3332, 0.6725, 0.5948], ["Si", 0.334, 0.1723, 0.5947], ["Si", 0.5009, 0.5043, 0.5939], ["Si", 0.6696, 0.8401, 0.5943], ["Si", 0.5011, 0.0042, 0.5956], ["Si", 0.6661, 0.3367, 0.5949], ["Si", 0.8355, 0.672, 0.5944], ["Si", 0.8334, 0.1707, 0.5952], ["C", 0.168, 0.6724, 0.5811], ["C", 0.3347, 0.0048, 0.5819], ["C", 0.1677, 0.1721, 0.5815], ["C", 0.3345, 0.5055, 0.5812], ["C", 0.5011, 0.8379, 0.5815], ["C", 0.4999, 0.337, 0.5809], ["C", 0.6681, 0.6711, 0.5812], ["C", 0.8347, 0.0051, 0.5808], ["C", 0.6667, 0.1698, 0.5817], ["C", 0.834, 0.5035, 0.5817], ["C", 0.0012, 0.8385, 0.5811], ["C", 0.0009, 0.3375, 0.5818], ["Si", 0.1668, 0.6676, 0.5402], ["Si", 0.3336, 0.0007, 0.5404], ["Si", 0.1668, 0.1676, 0.5402], ["Si", 0.3333, 0.5009, 0.5401], ["Si", 0.5, 0.8342, 0.5403], ["Si", 0.4999, 0.3337, 0.54], ["Si", 0.6669, 0.6673, 0.54], ["Si", 0.8335, 0.0009, 0.54], ["Si", 0.6666, 0.167, 0.5404], ["Si", 0.8335, 0.5005, 0.5404], ["Si", 0.0002, 0.834, 0.5401], ["Si", 0.0, 0.334, 0.5405], ["C", 0.1667, 0.5, 0.5266], ["C", 0.3333, 0.8333, 0.5266], ["C", 0.1667, 1.0, 0.5266], ["C", 0.3333, 0.3333, 0.5266], ["C", 0.5, 0.6667, 0.5266], ["C", 0.5, 0.1667, 0.5266], ["C", 0.6667, 0.5, 0.5266], ["C", 0.8333, 0.8333, 0.5266], ["C", 0.6667, 1.0, 0.5266], ["C", 0.8333, 0.3333, 0.5266], ["C", 0.0, 0.6667, 0.5266], ["C", 0.0, 0.1667, 0.5266], ["Si", 0.1667, 0.5, 0.4855], ["Si", 0.3333, 0.8333, 0.4855], ["Si", 0.1667, 1.0, 0.4855], ["Si", 0.3333, 0.3333, 0.4855], ["Si", 0.5, 0.6667, 0.4855], ["Si", 0.5, 0.1667, 0.4855], ["Si", 0.6667, 0.5, 0.4855], ["Si", 0.8333, 0.8333, 0.4855], ["Si", 0.6667, 1.0, 0.4855], ["Si", 0.8333, 0.3333, 0.4855], ["Si", 0.0, 0.6667, 0.4855], ["Si", 0.0, 0.1667, 0.4855], ["C", 0.1667, 0.6667, 0.4718], ["C", 0.3333, 0.0, 0.4718], ["C", 0.1667, 0.1667, 0.4718], ["C", 0.3333, 0.5, 0.4718], ["C", 0.5, 0.8333, 0.4718], ["C", 0.5, 0.3333, 0.4718], ["C", 0.6667, 0.6667, 0.4718], ["C", 0.8333, 0.0, 0.4718], ["C", 0.6667, 0.1667, 0.4718], ["C", 0.8333, 0.5, 0.4718], ["C", 0.0, 0.8333, 0.4718], ["C", 0.0, 0.3333, 0.4718], ["Si", 0.1667, 0.6667, 0.4308], ["Si", 0.3333, 0.0, 0.4308], ["Si", 0.1667, 0.1667, 0.4308], ["Si", 0.3333, 0.5, 0.4308], ["Si", 0.5, 0.8333, 0.4308], ["Si", 0.5, 0.3333, 0.4308], ["Si", 0.6667, 0.6667, 0.4308], ["Si", 0.8333, 0.0, 0.4308], ["Si", 0.6667, 0.1667, 0.4308], ["Si", 0.8333, 0.5, 0.4308], ["Si", 0.0, 0.8333, 0.4308], ["Si", 0.0, 0.3333, 0.4308], ["C", 1.0, 0.5, 0.4173], ["C", 0.1667, 0.8333, 0.4173], ["C", 0.0, 0.0, 0.4173], ["C", 0.1667, 0.3333, 0.4173], ["C", 0.3333, 0.6667, 0.4173], ["C", 0.3333, 0.1667, 0.4173], ["C", 0.5, 0.5, 0.4173], ["C", 0.6667, 0.8333, 0.4173], ["C", 0.5, 1.0, 0.4173], ["C", 0.6667, 0.3333, 0.4173], ["C", 0.8333, 0.6667, 0.4173], ["C", 0.8333, 0.1667, 0.4173], ["Si", 1.0, 0.5, 0.3762], ["Si", 0.1667, 0.8333, 0.3762], ["Si", 0.0, 0.0, 0.3762], ["Si", 0.1667, 0.3333, 0.3762], ["Si", 0.3333, 0.6667, 0.3762], ["Si", 0.3333, 0.1667, 0.3762], ["Si", 0.5, 0.5, 0.3762], ["Si", 0.6667, 0.8333, 0.3762], ["Si", 0.5, 1.0, 0.3762], ["Si", 0.6667, 0.3333, 0.3762], ["Si", 0.8333, 0.6667, 0.3762], ["Si", 0.8333, 0.1667, 0.3762], ["C", 0.1667, 0.6667, 0.3625], ["C", 0.3333, 0.0, 0.3625], ["C", 0.1667, 0.1667, 0.3625], ["C", 0.3333, 0.5, 0.3625], ["C", 0.5, 0.8333, 0.3625], ["C", 0.5, 0.3333, 0.3625], ["C", 0.6667, 0.6667, 0.3625], ["C", 0.8333, 0.0, 0.3625], ["C", 0.6667, 0.1667, 0.3625], ["C", 0.8333, 0.5, 0.3625], ["C", 0.0, 0.8333, 0.3625], ["C", 0.0, 0.3333, 0.3625], ["H", 0.1667, 0.6667, 0.3393], ["H", 0.3333, 0.0, 0.3393], ["H", 0.1667, 0.1667, 0.3393], ["H", 0.3333, 0.5, 0.3393], ["H", 0.5, 0.8333, 0.3393], ["H", 0.5, 0.3333, 0.3393], ["H", 0.6667, 0.6667, 0.3393], ["H", 0.8333, 0.0, 0.3393], ["H", 0.6667, 0.1667, 0.3393], ["H", 0.8333, 0.5, 0.3393], ["H", 0.0, 0.8333, 0.3393], ["H", 0.0, 0.3333, 0.3393], ["Si", 0.0011, 0.4978, 0.0007], ["Si", 0.1655, 0.8308, 0.0012], ["Si", 0.0017, 0.9986, 0.998], ["Si", 0.167, 0.3315, 0.9999], ["Si", 0.3339, 0.6668, 0.9994], ["Si", 0.3359, 0.1664, 0.9987], ["Si", 0.5004, 0.5006, 0.0007], ["Si", 0.6716, 0.8339, 0.9976], ["Si", 0.503, 0.9995, 0.9985], ["Si", 0.6662, 0.3313, 0.0004], ["Si", 0.8343, 0.6621, 0.9994], ["Si", 0.8341, 0.1641, 0.9994], ["C", 0.1674, 0.6645, 0.014], ["C", 0.3357, 0.0, 0.0129], ["C", 0.1691, 0.1658, 0.0125], ["C", 0.3333, 0.4999, 0.0134], ["C", 0.5027, 0.8326, 0.0121], ["C", 0.5001, 0.333, 0.0135], ["C", 0.6685, 0.6665, 0.0127], ["C", 0.8348, 0.9988, 0.0131], ["C", 0.6673, 0.1654, 0.0132], ["C", 0.8338, 0.497, 0.0138], ["C", 0.9988, 0.8309, 0.0135], ["C", 0.0007, 0.3311, 0.0135], ["Si", 0.1669, 0.6662, 0.0548], ["Si", 0.334, 0.0004, 0.0543], ["Si", 0.1669, 0.1662, 0.054], ["Si", 0.3332, 0.5001, 0.0546], ["Si", 0.5009, 0.8335, 0.0539], ["Si", 0.4997, 0.333, 0.0546], ["Si", 0.6673, 0.6674, 0.0542], ["Si", 0.8334, 0.9995, 0.054], ["Si", 0.6667, 0.1661, 0.0543], ["Si", 0.8335, 0.4997, 0.0547], ["Si", 0.9993, 0.833, 0.0544], ["Si", 0.9999, 0.3326, 0.0546], ["C", 0.1667, 0.5, 0.0682], ["C", 0.3333, 0.8333, 0.0682], ["C", 0.1667, 1.0, 0.0682], ["C", 0.3333, 0.3333, 0.0682], ["C", 0.5, 0.6667, 0.0682], ["C", 0.5, 0.1667, 0.0682], ["C", 0.6667, 0.5, 0.0682], ["C", 0.8333, 0.8333, 0.0682], ["C", 0.6667, 1.0, 0.0682], ["C", 0.8333, 0.3333, 0.0682], ["C", 0.0, 0.6667, 0.0682], ["C", 0.0, 0.1667, 0.0682], ["Si", 0.1667, 0.5, 0.1093], ["Si", 0.3333, 0.8333, 0.1093], ["Si", 0.1667, 1.0, 0.1093], ["Si", 0.3333, 0.3333, 0.1093], ["Si", 0.5, 0.6667, 0.1093], ["Si", 0.5, 0.1667, 0.1093], ["Si", 0.6667, 0.5, 0.1093], ["Si", 0.8333, 0.8333, 0.1093], ["Si", 0.6667, 1.0, 0.1093], ["Si", 0.8333, 0.3333, 0.1093], ["Si", 0.0, 0.6667, 0.1093], ["Si", 0.0, 0.1667, 0.1093], ["C", 0.1667, 0.6667, 0.123], ["C", 0.3333, 0.0, 0.123], ["C", 0.1667, 0.1667, 0.123], ["C", 0.3333, 0.5, 0.123], ["C", 0.5, 0.8333, 0.123], ["C", 0.5, 0.3333, 0.123], ["C", 0.6667, 0.6667, 0.123], ["C", 0.8333, 0.0, 0.123], ["C", 0.6667, 0.1667, 0.123], ["C", 0.8333, 0.5, 0.123], ["C", 0.0, 0.8333, 0.123], ["C", 0.0, 0.3333, 0.123], ["Si", 0.1667, 0.6667, 0.164], ["Si", 0.3333, 0.0, 0.164], ["Si", 0.1667, 0.1667, 0.164], ["Si", 0.3333, 0.5, 0.164], ["Si", 0.5, 0.8333, 0.164], ["Si", 0.5, 0.3333, 0.164], ["Si", 0.6667, 0.6667, 0.164], ["Si", 0.8333, 0.0, 0.164], ["Si", 0.6667, 0.1667, 0.164], ["Si", 0.8333, 0.5, 0.164], ["Si", 0.0, 0.8333, 0.164], ["Si", 0.0, 0.3333, 0.164], ["C", 1.0, 0.5, 0.1775], ["C", 0.1667, 0.8333, 0.1775], ["C", 0.0, 0.0, 0.1775], ["C", 0.1667, 0.3333, 0.1775], ["C", 0.3333, 0.6667, 0.1775], ["C", 0.3333, 0.1667, 0.1775], ["C", 0.5, 0.5, 0.1775], ["C", 0.6667, 0.8333, 0.1775], ["C", 0.5, 1.0, 0.1775], ["C", 0.6667, 0.3333, 0.1775], ["C", 0.8333, 0.6667, 0.1775], ["C", 0.8333, 0.1667, 0.1775], ["Si", 1.0, 0.5, 0.2186], ["Si", 0.1667, 0.8333, 0.2186], ["Si", 0.0, 0.0, 0.2186], ["Si", 0.1667, 0.3333, 0.2186], ["Si", 0.3333, 0.6667, 0.2186], ["Si", 0.3333, 0.1667, 0.2186], ["Si", 0.5, 0.5, 0.2186], ["Si", 0.6667, 0.8333, 0.2186], ["Si", 0.5, 1.0, 0.2186], ["Si", 0.6667, 0.3333, 0.2186], ["Si", 0.8333, 0.6667, 0.2186], ["Si", 0.8333, 0.1667, 0.2186], ["C", 0.1667, 0.6667, 0.2323], ["C", 0.3333, 0.0, 0.2323], ["C", 0.1667, 0.1667, 0.2323], ["C", 0.3333, 0.5, 0.2323], ["C", 0.5, 0.8333, 0.2323], ["C", 0.5, 0.3333, 0.2323], ["C", 0.6667, 0.6667, 0.2323], ["C", 0.8333, 0.0, 0.2323], ["C", 0.6667, 0.1667, 0.2323], ["C", 0.8333, 0.5, 0.2323], ["C", 0.0, 0.8333, 0.2323], ["C", 0.0, 0.3333, 0.2323], ["H", 0.1667, 0.6667, 0.2555], ["H", 0.3333, 0.0, 0.2555], ["H", 0.1667, 0.1667, 0.2555], ["H", 0.3333, 0.5, 0.2555], ["H", 0.5, 0.8333, 0.2555], ["H", 0.5, 0.3333, 0.2555], ["H", 0.6667, 0.6667, 0.2555], ["H", 0.8333, 0.0, 0.2555], ["H", 0.6667, 0.1667, 0.2555], ["H", 0.8333, 0.5, 0.2555], ["H", 0.0, 0.8333, 0.2555], ["H", 0.0, 0.3333, 0.2555], ["O", 0.8401, 0.6789, 0.6304], ["Sc", 0.5469, 0.7135, 0.7081], ["O", 0.7001, 0.5327, 0.8504], ["O", 0.9974, 0.8582, 0.6837], ["O", 0.8335, 0.1657, 0.9639], ["O", 0.9698, 0.7394, 0.796], ["Mg", 0.997, 0.5152, 0.7083], ["O", 0.8646, 0.3361, 0.9115], ["O", 0.1651, 0.4518, 0.8559], ["O", 0.0019, 0.9923, 0.9634], ["Mg", 0.7343, 0.1986, 0.881], ["O", 0.6662, 0.4488, 0.9092], ["Sc", 0.2727, 0.6751, 0.7622], ["O", 0.6911, 0.064, 0.7667], ["O", 0.8551, 0.876, 0.8416], ["Mg", 0.1104, 0.7392, 0.8268], ["Mg", 0.3331, 0.8364, 0.6586], ["O", 0.5002, 0.0038, 0.6318], ["Mg", 0.9922, 0.323, 0.9425], ["Sc", 0.8548, 0.5393, 0.7654], ["Sc", 0.1451, 0.1937, 0.768], ["O", 0.3313, 0.1763, 0.6311], ["O", 0.1652, 0.4933, 0.9156], ["O", 0.3355, 0.6764, 0.6309], ["O", 0.0087, 0.1941, 0.7359], ["O", 0.0161, 0.5209, 0.6305], ["O", 0.1762, 0.3503, 0.631], ["O", 0.8435, 0.3805, 0.7363], ["O", 0.1873, 0.9323, 0.8489], ["Mg", 0.9539, 0.006, 0.715], ["Sc", 0.0201, 0.4813, 0.8826], ["O", 0.1717, 0.8274, 0.966], ["O", 0.6521, 0.3348, 0.6302], ["O", 0.8921, 0.8187, 0.9017], ["Sc", 0.1492, 0.9129, 0.7757], ["O", 0.9897, 0.6275, 0.9129], ["Sc", 0.8296, 0.4773, 0.938], ["Mg", 0.3316, 0.9889, 0.9458], ["Mg", 0.1074, 0.8238, 0.8873], ["O", 0.8499, 0.0219, 0.6787], ["O", 0.353, 0.1698, 0.9624], ["O", 0.3169, 0.3619, 0.7494], ["Mg", 0.5072, 0.6795, 0.6504], ["O", 0.5078, 0.0012, 0.9626], ["Sc", 0.6736, 0.8606, 0.765], ["O", 0.3257, 0.6595, 0.9633], ["O", 0.1093, 0.9981, 0.7417], ["O", 0.5093, 0.828, 0.6789], ["Sc", 0.5044, 0.3531, 0.9399], ["Sc", 0.682, 0.5072, 0.6573], ["O", 0.5124, 0.3432, 0.6794], ["Mg", 0.6689, 0.3328, 0.7125], ["Sc", 0.8826, 0.2543, 0.7624], ["Sc", 0.7716, 0.6926, 0.8182], ["O", 0.3833, 0.0241, 0.7962], ["O", 0.1573, 0.6904, 0.682], ["Mg", 0.6755, 0.0038, 0.9416], ["Mg", 0.5341, 0.3809, 0.8735], ["O", 0.5185, 0.2256, 0.7447], ["O", 0.0005, 0.6384, 0.8598], ["Mg", 0.9992, 0.6684, 0.6547], ["Sc", 0.3668, 0.1076, 0.8343], ["O", 0.6812, 0.5196, 0.7352], ["Mg", 0.1724, 0.5297, 0.6569], ["Sc", 0.4903, 0.0459, 0.7606], ["Sc", 0.5226, 0.4015, 0.7609], ["Sc", 0.1721, 0.6849, 0.9369], ["Sc", 0.674, 0.0202, 0.6629], ["O", 0.1797, 0.6337, 0.8014], ["O", 0.0428, 0.2723, 0.792], ["O", 0.6729, 0.8444, 0.6299], ["Sc", 0.4996, 0.1681, 0.6598], ["O", 0.1534, 0.5208, 0.736], ["O", 0.831, 0.6496, 0.9638], ["O", 0.5768, 0.2197, 0.8541], ["O", 0.3789, 0.3847, 0.9082], ["Sc", 0.1861, 0.3782, 0.7157], ["O", 0.0446, 0.375, 0.6839], ["Mg", 0.8214, 0.6843, 0.7109], ["O", 0.8788, 0.3999, 0.7941], ["O", 0.1656, 0.0777, 0.8004], ["Sc", 0.1586, 0.8472, 0.712], ["O", 0.1648, 0.3377, 0.9639], ["O", 0.6444, 0.1635, 0.6847], ["O", 0.5007, 0.5069, 0.63], ["O", 0.168, 0.192, 0.6799], ["O", 0.8306, 0.1643, 0.6307], ["O", 0.3568, 0.5205, 0.684], ["O", 0.7228, 0.0232, 0.899], ["O", 0.8383, 0.5324, 0.6833], ["Sc", 0.3189, 0.4923, 0.9397], ["Sc", 0.854, 0.9604, 0.8807], ["Mg", 0.8264, 0.6221, 0.8847], ["Sc", 0.9987, 0.2058, 0.6591], ["O", 0.6602, 0.3379, 0.9645], ["O", 0.7594, 0.8313, 0.7284], ["O", 0.3138, 0.996, 0.6797], ["O", 0.9905, 0.6865, 0.7336], ["O", 0.0001, 0.4953, 0.9646], ["Sc", 0.1597, 0.0137, 0.658], ["Mg", 0.0607, 0.0194, 0.837], ["Mg", 0.8565, 0.8244, 0.9441], ["O", 0.2682, 0.8621, 0.9124], ["O", 0.3518, 0.2786, 0.8499], ["O", 0.674, 0.4655, 0.7935], ["O", 0.6847, 0.8405, 0.9617], ["O", 0.0006, 0.0088, 0.6302], ["O", 0.8774, 0.3385, 0.851], ["Mg", 0.8334, 0.848, 0.6555], ["O", 0.4885, 0.4957, 0.9645], ["O", 0.4777, 0.7524, 0.7467], ["Sc", 0.346, 0.3541, 0.6604], ["O", 0.0483, 0.1289, 0.8712], ["Sc", 0.2243, 0.3215, 0.8742], ["Sc", 0.0541, 0.4223, 0.8186], ["Sc", 0.7374, 0.382, 0.8287], ["O", 0.6696, 0.6766, 0.6775], ["O", 0.1644, 0.8436, 0.6309], ["O", 0.2859, 0.866, 0.7478], ["O", 0.6462, 0.7234, 0.7938]]}, "structure_after_r2scan": {"lattice_angstrom": [[9.228, 5.328, 0.0], [-9.228, 5.328, 0.0], [0.0, 0.0, 46.075]], "sites_fractional": [["Si", 0.0005, 0.5035, 0.5959], ["Si", 0.1653, 0.8353, 0.5951], ["Si", 0.9983, 0.0024, 0.5942], ["Si", 0.1668, 0.3375, 0.595], ["Si", 0.3311, 0.6692, 0.5949], ["Si", 0.3322, 0.1694, 0.5947], ["Si", 0.4991, 0.5013, 0.594], ["Si", 0.6675, 0.8371, 0.5943], ["Si", 0.4992, 0.001, 0.5954], ["Si", 0.6644, 0.3338, 0.5949], ["Si", 0.8335, 0.6689, 0.5945], ["Si", 0.8316, 0.1679, 0.5952], ["C", 0.1663, 0.6696, 0.5813], ["C", 0.333, 0.0023, 0.5819], ["C", 0.1661, 0.1696, 0.5816], ["C", 0.3329, 0.5029, 0.5814], ["C", 0.4991, 0.835, 0.5816], ["C", 0.4984, 0.3346, 0.581], ["C", 0.6663, 0.6686, 0.5813], ["C", 0.8329, 0.0025, 0.5808], ["C", 0.6652, 0.1674, 0.5817], ["C", 0.8324, 0.501, 0.5818], ["C", 0.9995, 0.8357, 0.5812], ["C", 0.9992, 0.3354, 0.582], ["Si", 0.1666, 0.6672, 0.5403], ["Si", 0.3334, 0.0003, 0.5404], ["Si", 0.1665, 0.1672, 0.5402], ["Si", 0.333, 0.5005, 0.5402], ["Si", 0.4996, 0.8336, 0.5403], ["Si", 0.4995, 0.3333, 0.5401], ["Si", 0.6666, 0.6669, 0.5401], ["Si", 0.8333, 0.0004, 0.54], ["Si", 0.6663, 0.1666, 0.5404], ["Si", 0.8333, 0.5, 0.5405], ["Si", 0.9999, 0.8335, 0.5402], ["Si", 0.9998, 0.3337, 0.5406], ["C", 0.1667, 0.5, 0.5266], ["C", 0.3333, 0.8333, 0.5266], ["C", 0.1667, 1.0, 0.5266], ["C", 0.3333, 0.3333, 0.5266], ["C", 0.5, 0.6667, 0.5266], ["C", 0.5, 0.1667, 0.5266], ["C", 0.6667, 0.5, 0.5266], ["C", 0.8333, 0.8333, 0.5266], ["C", 0.6667, 1.0, 0.5266], ["C", 0.8333, 0.3333, 0.5266], ["C", 0.0, 0.6667, 0.5266], ["C", 0.0, 0.1667, 0.5266], ["Si", 0.1667, 0.5, 0.4855], ["Si", 0.3333, 0.8333, 0.4855], ["Si", 0.1667, 1.0, 0.4855], ["Si", 0.3333, 0.3333, 0.4855], ["Si", 0.5, 0.6667, 0.4855], ["Si", 0.5, 0.1667, 0.4855], ["Si", 0.6667, 0.5, 0.4855], ["Si", 0.8333, 0.8333, 0.4855], ["Si", 0.6667, 1.0, 0.4855], ["Si", 0.8333, 0.3333, 0.4855], ["Si", 0.0, 0.6667, 0.4855], ["Si", 0.0, 0.1667, 0.4855], ["C", 0.1667, 0.6667, 0.4718], ["C", 0.3333, 0.0, 0.4718], ["C", 0.1667, 0.1667, 0.4718], ["C", 0.3333, 0.5, 0.4718], ["C", 0.5, 0.8333, 0.4718], ["C", 0.5, 0.3333, 0.4718], ["C", 0.6667, 0.6667, 0.4718], ["C", 0.8333, 0.0, 0.4718], ["C", 0.6667, 0.1667, 0.4718], ["C", 0.8333, 0.5, 0.4718], ["C", 0.0, 0.8333, 0.4718], ["C", 0.0, 0.3333, 0.4718], ["Si", 0.1667, 0.6667, 0.4308], ["Si", 0.3333, 0.0, 0.4308], ["Si", 0.1667, 0.1667, 0.4308], ["Si", 0.3333, 0.5, 0.4308], ["Si", 0.5, 0.8333, 0.4308], ["Si", 0.5, 0.3333, 0.4308], ["Si", 0.6667, 0.6667, 0.4308], ["Si", 0.8333, 0.0, 0.4308], ["Si", 0.6667, 0.1667, 0.4308], ["Si", 0.8333, 0.5, 0.4308], ["Si", 0.0, 0.8333, 0.4308], ["Si", 0.0, 0.3333, 0.4308], ["C", 1.0, 0.5, 0.4173], ["C", 0.1667, 0.8333, 0.4173], ["C", 0.0, 0.0, 0.4173], ["C", 0.1667, 0.3333, 0.4173], ["C", 0.3333, 0.6667, 0.4173], ["C", 0.3333, 0.1667, 0.4173], ["C", 0.5, 0.5, 0.4173], ["C", 0.6667, 0.8333, 0.4173], ["C", 0.5, 1.0, 0.4173], ["C", 0.6667, 0.3333, 0.4173], ["C", 0.8333, 0.6667, 0.4173], ["C", 0.8333, 0.1667, 0.4173], ["Si", 1.0, 0.5, 0.3762], ["Si", 0.1667, 0.8333, 0.3762], ["Si", 0.0, 0.0, 0.3762], ["Si", 0.1667, 0.3333, 0.3762], ["Si", 0.3333, 0.6667, 0.3762], ["Si", 0.3333, 0.1667, 0.3762], ["Si", 0.5, 0.5, 0.3762], ["Si", 0.6667, 0.8333, 0.3762], ["Si", 0.5, 1.0, 0.3762], ["Si", 0.6667, 0.3333, 0.3762], ["Si", 0.8333, 0.6667, 0.3762], ["Si", 0.8333, 0.1667, 0.3762], ["C", 0.1667, 0.6667, 0.3625], ["C", 0.3333, 0.0, 0.3625], ["C", 0.1667, 0.1667, 0.3625], ["C", 0.3333, 0.5, 0.3625], ["C", 0.5, 0.8333, 0.3625], ["C", 0.5, 0.3333, 0.3625], ["C", 0.6667, 0.6667, 0.3625], ["C", 0.8333, 0.0, 0.3625], ["C", 0.6667, 0.1667, 0.3625], ["C", 0.8333, 0.5, 0.3625], ["C", 0.0, 0.8333, 0.3625], ["C", 0.0, 0.3333, 0.3625], ["H", 0.1667, 0.6667, 0.3393], ["H", 0.3333, 0.0, 0.3393], ["H", 0.1667, 0.1667, 0.3393], ["H", 0.3333, 0.5, 0.3393], ["H", 0.5, 0.8333, 0.3393], ["H", 0.5, 0.3333, 0.3393], ["H", 0.6667, 0.6667, 0.3393], ["H", 0.8333, 0.0, 0.3393], ["H", 0.6667, 0.1667, 0.3393], ["H", 0.8333, 0.5, 0.3393], ["H", 0.0, 0.8333, 0.3393], ["H", 0.0, 0.3333, 0.3393], ["Si", 0.9999, 0.4965, 0.001], ["Si", 0.1642, 0.8285, 0.0013], ["Si", 0.0002, 0.9967, 0.9982], ["Si", 0.1654, 0.3294, 0.0002], ["Si", 0.3329, 0.6645, 0.9995], ["Si", 0.334, 0.1638, 0.9992], ["Si", 0.4988, 0.4987, 0.0009], ["Si", 0.6703, 0.8318, 0.9981], ["Si", 0.5018, 0.9976, 0.9987], ["Si", 0.6652, 0.3297, 0.0007], ["Si", 0.8334, 0.6607, 0.9999], ["Si", 0.8326, 0.1623, 0.9998], ["C", 0.1667, 0.663, 0.014], ["C", 0.3343, 0.9978, 0.013], ["C", 0.1677, 0.1641, 0.0126], ["C", 0.3321, 0.498, 0.0135], ["C", 0.5014, 0.8307, 0.0122], ["C", 0.4988, 0.3314, 0.0136], ["C", 0.6671, 0.6645, 0.0129], ["C", 0.8339, 0.9974, 0.0134], ["C", 0.666, 0.1638, 0.0133], ["C", 0.8329, 0.4956, 0.014], ["C", 0.9983, 0.8296, 0.0137], ["C", 0.9995, 0.3298, 0.0136], ["Si", 0.1667, 0.6658, 0.0548], ["Si", 0.3338, 1.0, 0.0543], ["Si", 0.1667, 0.1659, 0.0541], ["Si", 0.3329, 0.4998, 0.0546], ["Si", 0.5005, 0.833, 0.0539], ["Si", 0.4994, 0.3327, 0.0546], ["Si", 0.667, 0.6669, 0.0542], ["Si", 0.8333, 0.9993, 0.0541], ["Si", 0.6664, 0.1658, 0.0544], ["Si", 0.8333, 0.4993, 0.0548], ["Si", 0.9992, 0.8327, 0.0544], ["Si", 0.9997, 0.3324, 0.0546], ["C", 0.1667, 0.5, 0.0682], ["C", 0.3333, 0.8333, 0.0682], ["C", 0.1667, 1.0, 0.0682], ["C", 0.3333, 0.3333, 0.0682], ["C", 0.5, 0.6667, 0.0682], ["C", 0.5, 0.1667, 0.0682], ["C", 0.6667, 0.5, 0.0682], ["C", 0.8333, 0.8333, 0.0682], ["C", 0.6667, 1.0, 0.0682], ["C", 0.8333, 0.3333, 0.0682], ["C", 0.0, 0.6667, 0.0682], ["C", 0.0, 0.1667, 0.0682], ["Si", 0.1667, 0.5, 0.1093], ["Si", 0.3333, 0.8333, 0.1093], ["Si", 0.1667, 1.0, 0.1093], ["Si", 0.3333, 0.3333, 0.1093], ["Si", 0.5, 0.6667, 0.1093], ["Si", 0.5, 0.1667, 0.1093], ["Si", 0.6667, 0.5, 0.1093], ["Si", 0.8333, 0.8333, 0.1093], ["Si", 0.6667, 1.0, 0.1093], ["Si", 0.8333, 0.3333, 0.1093], ["Si", 0.0, 0.6667, 0.1093], ["Si", 0.0, 0.1667, 0.1093], ["C", 0.1667, 0.6667, 0.123], ["C", 0.3333, 0.0, 0.123], ["C", 0.1667, 0.1667, 0.123], ["C", 0.3333, 0.5, 0.123], ["C", 0.5, 0.8333, 0.123], ["C", 0.5, 0.3333, 0.123], ["C", 0.6667, 0.6667, 0.123], ["C", 0.8333, 0.0, 0.123], ["C", 0.6667, 0.1667, 0.123], ["C", 0.8333, 0.5, 0.123], ["C", 0.0, 0.8333, 0.123], ["C", 0.0, 0.3333, 0.123], ["Si", 0.1667, 0.6667, 0.164], ["Si", 0.3333, 0.0, 0.164], ["Si", 0.1667, 0.1667, 0.164], ["Si", 0.3333, 0.5, 0.164], ["Si", 0.5, 0.8333, 0.164], ["Si", 0.5, 0.3333, 0.164], ["Si", 0.6667, 0.6667, 0.164], ["Si", 0.8333, 0.0, 0.164], ["Si", 0.6667, 0.1667, 0.164], ["Si", 0.8333, 0.5, 0.164], ["Si", 0.0, 0.8333, 0.164], ["Si", 0.0, 0.3333, 0.164], ["C", 1.0, 0.5, 0.1775], ["C", 0.1667, 0.8333, 0.1775], ["C", 0.0, 0.0, 0.1775], ["C", 0.1667, 0.3333, 0.1775], ["C", 0.3333, 0.6667, 0.1775], ["C", 0.3333, 0.1667, 0.1775], ["C", 0.5, 0.5, 0.1775], ["C", 0.6667, 0.8333, 0.1775], ["C", 0.5, 1.0, 0.1775], ["C", 0.6667, 0.3333, 0.1775], ["C", 0.8333, 0.6667, 0.1775], ["C", 0.8333, 0.1667, 0.1775], ["Si", 1.0, 0.5, 0.2186], ["Si", 0.1667, 0.8333, 0.2186], ["Si", 0.0, 0.0, 0.2186], ["Si", 0.1667, 0.3333, 0.2186], ["Si", 0.3333, 0.6667, 0.2186], ["Si", 0.3333, 0.1667, 0.2186], ["Si", 0.5, 0.5, 0.2186], ["Si", 0.6667, 0.8333, 0.2186], ["Si", 0.5, 1.0, 0.2186], ["Si", 0.6667, 0.3333, 0.2186], ["Si", 0.8333, 0.6667, 0.2186], ["Si", 0.8333, 0.1667, 0.2186], ["C", 0.1667, 0.6667, 0.2323], ["C", 0.3333, 0.0, 0.2323], ["C", 0.1667, 0.1667, 0.2323], ["C", 0.3333, 0.5, 0.2323], ["C", 0.5, 0.8333, 0.2323], ["C", 0.5, 0.3333, 0.2323], ["C", 0.6667, 0.6667, 0.2323], ["C", 0.8333, 0.0, 0.2323], ["C", 0.6667, 0.1667, 0.2323], ["C", 0.8333, 0.5, 0.2323], ["C", 0.0, 0.8333, 0.2323], ["C", 0.0, 0.3333, 0.2323], ["H", 0.1667, 0.6667, 0.2555], ["H", 0.3333, 0.0, 0.2555], ["H", 0.1667, 0.1667, 0.2555], ["H", 0.3333, 0.5, 0.2555], ["H", 0.5, 0.8333, 0.2555], ["H", 0.5, 0.3333, 0.2555], ["H", 0.6667, 0.6667, 0.2555], ["H", 0.8333, 0.0, 0.2555], ["H", 0.6667, 0.1667, 0.2555], ["H", 0.8333, 0.5, 0.2555], ["H", 0.0, 0.8333, 0.2555], ["H", 0.0, 0.3333, 0.2555], ["O", 0.836, 0.6735, 0.6305], ["Sc", 0.5348, 0.7002, 0.7077], ["O", 0.6842, 0.501, 0.85], ["O", 0.9951, 0.8456, 0.6823], ["O", 0.8312, 0.1629, 0.9644], ["O", 0.9367, 0.6977, 0.7962], ["Mg", 0.991, 0.5055, 0.7083], ["O", 0.8599, 0.3291, 0.9122], ["O", 0.14, 0.4165, 0.8558], ["O", 0.9994, 0.9888, 0.9636], ["Mg", 0.7277, 0.1857, 0.8833], ["O", 0.664, 0.451, 0.9107], ["Sc", 0.2592, 0.6614, 0.7635], ["O", 0.673, 0.0451, 0.7659], ["O", 0.847, 0.8395, 0.8429], ["Mg", 0.0894, 0.7145, 0.8258], ["Mg", 0.3293, 0.8301, 0.6582], ["O", 0.4969, 0.9985, 0.6317], ["Mg", 0.9889, 0.3201, 0.9432], ["Sc", 0.8343, 0.5141, 0.766], ["Sc", 0.1271, 0.1685, 0.7672], ["O", 0.3285, 0.1711, 0.6311], ["O", 0.1616, 0.4876, 0.9154], ["O", 0.3319, 0.6708, 0.6311], ["O", 0.9977, 0.181, 0.7352], ["O", 0.0124, 0.5176, 0.6309], ["O", 0.1729, 0.346, 0.6312], ["O", 0.8363, 0.3679, 0.7356], ["O", 0.1829, 0.9097, 0.847], ["Mg", 0.9364, 0.9935, 0.7142], ["Sc", 0.0099, 0.4662, 0.8828], ["O", 0.1705, 0.8228, 0.9661], ["O", 0.6495, 0.3301, 0.6302], ["O", 0.8821, 0.8031, 0.9025], ["Sc", 0.083, 0.8581, 0.7697], ["O", 0.9891, 0.6201, 0.913], ["Sc", 0.8276, 0.4787, 0.9388], ["Mg", 0.3286, 0.9845, 0.9459], ["Mg", 0.1023, 0.8075, 0.8867], ["O", 0.8447, 0.0129, 0.6782], ["O", 0.3503, 0.1654, 0.9629], ["O", 0.3013, 0.3404, 0.75], ["Mg", 0.5041, 0.6742, 0.6502], ["O", 0.5054, 0.9978, 0.9628], ["Sc", 0.6552, 0.843, 0.7649], ["O", 0.3233, 0.6537, 0.9634], ["O", 0.0915, 0.9814, 0.7369], ["O", 0.5039, 0.8212, 0.6789], ["Sc", 0.5011, 0.3472, 0.9409], ["Sc", 0.6793, 0.5014, 0.6573], ["O", 0.509, 0.3367, 0.6793], ["Mg", 0.6612, 0.3209, 0.712], ["Sc", 0.8668, 0.234, 0.7614], ["Sc", 0.745, 0.6585, 0.8183], ["O", 0.494, 0.1332, 0.8063], ["O", 0.1535, 0.6848, 0.6828], ["Mg", 0.675, 0.9987, 0.9425], ["Mg", 0.527, 0.3678, 0.8765], ["O", 0.51, 0.2119, 0.744], ["O", 0.9937, 0.6231, 0.8603], ["Mg", 0.996, 0.6656, 0.6551], ["Sc", 0.3766, 0.0945, 0.8424], ["O", 0.6719, 0.5054, 0.7354], ["Mg", 0.1669, 0.5227, 0.6568], ["Sc", 0.4855, 0.0527, 0.7673], ["Sc", 0.5079, 0.3835, 0.7602], ["Sc", 0.1703, 0.6797, 0.9371], ["Sc", 0.669, 0.0119, 0.6621], ["O", 0.1573, 0.6052, 0.8016], ["O", 0.0217, 0.2444, 0.7917], ["O", 0.6691, 0.8394, 0.63], ["Sc", 0.497, 0.1628, 0.6591], ["O", 0.1445, 0.5102, 0.7363], ["O", 0.8306, 0.6479, 0.9643], ["O", 0.5622, 0.1989, 0.865], ["O", 0.37, 0.3693, 0.9086], ["Sc", 0.1783, 0.3669, 0.7163], ["O", 0.0408, 0.3675, 0.684], ["Mg", 0.8117, 0.6722, 0.7114], ["O", 0.8498, 0.3668, 0.7934], ["O", 0.1271, 0.0256, 0.7957], ["Sc", 0.1568, 0.8471, 0.7106], ["O", 0.1622, 0.3349, 0.9642], ["O", 0.6408, 0.1567, 0.6837], ["O", 0.4981, 0.5022, 0.6302], ["O", 0.1644, 0.1855, 0.6793], ["O", 0.8277, 0.1594, 0.6307], ["O", 0.3525, 0.5128, 0.6847], ["O", 0.7255, 0.012, 0.8999], ["O", 0.8345, 0.5271, 0.6839], ["Sc", 0.3149, 0.4858, 0.9395], ["Sc", 0.8477, 0.9406, 0.8802], ["Mg", 0.8182, 0.6088, 0.8833], ["Sc", 0.995, 0.1992, 0.6588], ["O", 0.6592, 0.336, 0.9649], ["O", 0.7487, 0.8176, 0.729], ["O", 0.309, 0.9892, 0.6799], ["O", 0.9873, 0.6856, 0.7359], ["O", 0.9988, 0.4938, 0.9649], ["Sc", 0.156, 0.0082, 0.6573], ["Mg", 0.051, 0.9874, 0.8353], ["Mg", 0.8527, 0.8202, 0.9446], ["O", 0.2658, 0.8592, 0.9121], ["O", 0.3462, 0.259, 0.8512], ["O", 0.6553, 0.4504, 0.7929], ["O", 0.6825, 0.8365, 0.9624], ["O", 0.9973, 0.0042, 0.6302], ["O", 0.8524, 0.3179, 0.8501], ["Mg", 0.829, 0.84, 0.655], ["O", 0.4845, 0.4913, 0.9646], ["O", 0.4601, 0.7257, 0.7466], ["Sc", 0.3424, 0.3487, 0.6603], ["O", 0.0454, 0.1007, 0.8699], ["Sc", 0.2125, 0.2974, 0.8744], ["Sc", 0.025, 0.3912, 0.819], ["Sc", 0.6911, 0.3288, 0.8263], ["O", 0.6649, 0.6696, 0.6776], ["O", 0.1631, 0.8393, 0.631], ["O", 0.2758, 0.8654, 0.7562], ["O", 0.6327, 0.7179, 0.7956]]}, "definitions": "The barrier for holes is the channel's valence edge less the insulator's, and that for electrons is the insulator's conduction edge less the channel's. By our own rule, the glass's valence edge passes over one filled level for every 20 anions, which in oxides usually puts it 0.2 to 0.7 eV under the highest, and with nitrogen can put it further. Its conduction edge passes over up to as many empty levels that are spread over fewer than ten atoms.", "run_times": ["r²SCAN and HSE06 on the channel's crystal (8 atoms): 8 s on 16 vCPUs (Intel Xeon).", "melt, quench and vibrations of the glass with PET-MAD, 6 runs (115 atoms): 2,374 to 2,617 s each on 4 vCPUs (AMD EPYC).", "r²SCAN relaxation of the glass in the DFT code, 6 runs (115 atoms): 91 to 563 s each on 16 vCPUs (AMD EPYC, Intel Xeon).", "levels of the glass in the DFT code, once with HSE06 and twice with dielectric-dependent PBE0, 6 runs (115 atoms): 310 to 725 s each on 16 vCPUs (AMD EPYC, Intel Xeon).", "melt and quench of the insulator on the channel with PET-MAD, 10 runs (288 atoms): 724 to 2,003 s each on 16 vCPUs (AMD EPYC, Intel Xeon).", "r²SCAN relaxation of the stack in the DFT code, 10 runs (384 atoms): 183 to 628 s each on 16 vCPUs (AMD EPYC, Intel Xeon)."]}